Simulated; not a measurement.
{"formula": "TaCr2", "space_group": "Fd-3m", "property": "electron–phonon coupling and superconductivity", "method": {"name": "Harmonic phonons and their coupling to the electrons by linear response in r²SCAN, without spin–orbit coupling, and then the isotropic Eliashberg equations, with an assumed μ* of 0.13, the conventional value (arXiv:cond-mat/9604124), which we take at the phonons' root mean square energy", "program": "dft", "known_error": "In our tests on 39 superconductors it gave 0.3 to 5.5 times the measured transition temperature, and typically 1.3 times, on 20 its λ was typically 1.5 times the value inferred from experiment, and a few metals that hardly superconduct, or don't, got transitions of up to 12 K."}, "notes": ["The mesh of phonons stands for a supercell 12 Å wide. The electrons' smearing of 0.4 eV, with which the phonons were calculated, can hide a weak charge-density wave. For the sums over the Fermi surface, the phonons and their coupling were interpolated onto a much denser mesh.", "Spin–orbit coupling is left out, which may matter with Ta.", "In our test, V and two compounds of Ni got three to five times their measured transitions, and other crystals that are rich in V, Cr or Ni may too.", "Our own script gets the gap at 0 K, which is Δ and not 2Δ, from the isotropic transition by Mitrović's fit, the coherence length from that gap, and the penetration depth from λ and the plasma energy, as means over directions for a crystal without defects.", "The remaining notes are on the crystal's structure and ground state.", "r²SCAN puts the magnetic metals Cr, Fe and Co too low in energy beside many of their compounds, so one that has been made can seem unstable, most of all where that element is among its competing phases."], "structure": {"origin_choice": 2, "cell": {"a": 6.893}, "sites": [["Ta", "8a", 0.125, 0.125, 0.125], ["Cr", "16d", 0.5, 0.5, 0.5]], "relaxed_in": "r²SCAN", "starting_structure": "a calculated one from the Materials Project"}, "values": {"electron_phonon_coupling_lambda": 0.77, "lambda_by_the_element_that_moves": {"Ta": 0.27, "Cr": 0.5}, "three_lowest_branches_share_of_lambda_percent": 21, "most_strongly_coupled_share_of_the_zone_that_gives_half_of_lambda_percent": 39, "superconducting_temperature_K": 7.9, "superconducting_temperature_at_other_mu_star_K": {"0.10": 10, "0.16": 5.8}, "superconducting_temperature_anisotropic_K": 7.7, "superconducting_temperature_by_mcmillans_formula_K": 8.5, "superconducting_temperature_by_allen_and_dynes_formula_K": 8.8, "superconducting_gap_meV": 1.2, "gap_spread_percent": 26, "london_penetration_depth_nm": 62, "coherence_length_nm": 30, "sommerfeld_coefficient_with_phonon_enhancement_mJ_per_K2_per_mol_of_formula_units": 11, "states_of_both_spins_at_fermi_level_per_eV_per_atom": 0.91, "plasma_energy_eV": 4.2, "root_mean_square_fermi_speed_1e6_m_per_s": 0.32, "coupling_weighted_logarithmic_mean_phonon_energy_meV": 21, "coupling_weighted_root_mean_square_phonon_energy_meV": 26, "lambda_times_mean_square_phonon_energy_meV2": 500, "phonon_energy_below_which_half_of_lambda_lies_meV": 22, "highest_phonon_energy_meV": 52}, "ground_state": {"method": "r²SCAN", "program": "dft", "energy_above_hull_meV_per_atom": 60, "magnetic_order": "none"}, "notes_on_the_results": {"notes": ["The anisotropic transition temperature is from equations that let the gap vary over the Fermi surface, and follow the density of states away from the Fermi level. At a quarter of that temperature, the middle 90% of the states at the Fermi level have gaps of 1.02 to 1.34 meV, a spread of 26% of their mean.", "With an eighth of the points on the mesh for the Fermi surface, λ comes out within 1%, and the transition within 0.1 K. The density of states on the mesh for the Fermi surface is 10% above the converged one, so λ is probably about as much too high. The figure that is given for the states at the Fermi level is the converged one, and not the mesh's. There were 2 runs, in which the phonons' mesh, the k-points and the Fermi surface's mesh stood for supercells of the following widths. At 12, 36 and 96 Å, the Fermi surface wasn't well resolved, and λ was 0.77. The run at 12, 36 and 143 Å gave this result. The phonons' own mesh wasn't refined. At q = (0.5, 0.5, 0.5) in the reciprocal axes of the cell that is given, where a distortion would double the primitive cell, the phonons are merely interpolated, so an instability there could be missed."]}, "run_times": {"this_property": ["r²SCAN single point, 2 runs (6 atoms): 4 s (5×5×5 k-mesh) and 4 s (10×10×10 k-mesh) on 4 vCPUs (AMD EPYC).", "r²SCAN relaxation (6 atoms, 8×8×8 k-mesh, 2 steps): 3 s on 4 vCPUs (AMD EPYC).", "r²SCAN DFPT electron–phonon coupling with its ground state, Boltzmann resistivity and Eliashberg equations (6 atoms, 432 k-points, 16-point q-mesh, 8,192-point fine k- and q-mesh): 8.1 min on 16 vCPUs (AMD EPYC).", "r²SCAN DFPT electron–phonon coupling with its ground state, Boltzmann resistivity and Eliashberg equations (6 atoms, 432 k-points, 16-point q-mesh, 27,648-point fine k- and q-mesh): 9.1 min on 60 vCPUs (Intel Xeon).", "Together these used 11 vCPU-hours."]}}